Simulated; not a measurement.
{"formula": "NiPt8Cu2", "space_group": "C2/m", "property": "plasma frequency and Fermi velocity", "method": {"name": "r²SCAN", "program": "The DFT code and BoltzTraP2 26.3.1", "known_error": "In our tests on 28 metals, its plasma frequencies missed the measured ones by 13% in the median and were mostly too high, most of all in the magnets Fe and FeSn, at 1.7 and 2.6 times the measured."}, "notes": ["BoltzTraP2 interpolated the bands from 7676 irreducible k-points. The sums over the Fermi surface are at 300 K, without spin–orbit coupling. The plasma frequency is Drude's, unscreened. All electrons are taken to have one mean free path λ, which isn't calculated. Correlations that make electrons heavier are left out.", "These are the figures of the magnetic order that is given, and can change much with that order.", "The remaining notes are on the crystal's structure and ground state.", "r²SCAN can give a metal moments that are too large, or that the real one lacks, and can choose the wrong order."], "caution": "The crystal's structure or ground state is in some doubt; see the notes after the results.", "structure": {"cell": {"a": 13.882, "b": 3.872, "c": 6.099, "beta": 105.66}, "sites": [["Ni", "2a", 0, 0, 0], ["Pt", "4i", 0.0942, 0, 0.4451], ["Pt", "4i", 0.182, 0, 0.9122], ["Pt", "4i", 0.3638, 0, 0.8155], ["Pt", "4i", 0.4521, 0, 0.2736], ["Cu", "4i", 0.2728, 0, 0.3668]], "relaxed_in": "r²SCAN", "starting_structure": "a calculated one from the Alexandria database"}, "values": {"plasma_frequency_eV": 3.17, "rms_fermi_velocity_1e5_m_per_s": 2.28, "resistivity_times_mean_free_path_1e-16_ohm_m2": 13.6, "lowest_plasma_frequency_eV": 2.9, "highest_plasma_frequency_eV": 3.36, "resistivity_times_mean_free_path_along_best_axis_1e-16_ohm_m2": 11.7, "resistivity_times_mean_free_path_along_worst_axis_1e-16_ohm_m2": 16.5, "spin_polarisation_of_current_percent": 16}, "ground_state": {"method": "r²SCAN", "program": "dft", "energy_above_hull_meV_per_atom": 38, "magnetic_order": "ferromagnetic", "kind_of_order_is_decided_in_this_method": false}, "notes_on_the_results": {"notes": ["The plasma frequency is 3.36 eV at 25° from the normal to the ab plane, 3.22 along b and 2.90 at 4° from [10−1], with a root mean square of 3.17.", "The resistivity times λ is 11.7 × 10⁻¹⁶ Ω m² along b, 13.5 at 16° from the normal to the ab plane and 16.5 at 16° from a, with a harmonic mean of 13.6.", "The mean plasma frequency is 2.41 eV for the majority spin and 2.06 eV for the minority spin, which add in squares. In these sums the two spins have 0.42 and 0.64 states per eV and atom, with root-mean-square velocities of 2.75 and 1.91 × 10⁵ m/s. With one relaxation time, the current's spin polarisation is 16%, in favour of the majority spin.", "The remaining notes are on the crystal's structure and ground state.", "The magnetic order is undecided, since the lowest states are too close to rank with confidence."]}, "run_times": {"this_property": ["r²SCAN single point with band energies, 34 runs (11 atoms, 588 k-points, spin-polarised): from 38 s to 74 s (both of those: bands at 400 k-points) on 16 vCPUs (AMD EPYC), summing to 31 min.", "BoltzTraP2, band interpolation and Boltzmann transport, 4 runs (11 atoms): from 6 s (19 bands, 128 irreducible k-points) to 44 s (20 bands, 2,799 irreducible k-points) on 4 vCPUs (AMD EPYC), summing to 71 s.", "BoltzTraP2, band interpolation and Boltzmann transport (11 atoms, 21 bands, 7,676 irreducible k-points): 2.2 min on 32 vCPUs (AMD EPYC).", "Together these used 9.4 vCPU-hours."]}}